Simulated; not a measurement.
{"formula": "Sr6YGa(BO3)6", "space_group": "R-3", "property": "lattice thermal conductivity", "of": {"temperature_K": 300}, "method": {"name": "the phonons' Boltzmann equation with three-phonon, four-phonon and isotope scattering, and wave-like tunnelling between branches, on forces from r²SCAN", "program": "The DFT code, phono3py 4.13 and FourPhonon 1.3, with our own scripts for the force constants", "known_error": "In our test of r²SCAN near 300 K on 44 crystals that are bonded in three dimensions, it lay typically 13% above single crystals' measured values and 50% above polycrystals', and one in ten was off by a factor of 2."}, "notes": ["The crystal is taken as perfectly ordered, and any mixing of its elements on one kind of site, as in a solid solution, would usually lower the conductivity, and greatly if their masses differ widely.", "The conductivity is a mean over directions, for the perfect lattice as it is at 0 K, whether or not that survives to this temperature.", "The force constants were fitted to the forces in 48 randomly displaced supercells, with Born charges found by perturbation theory with r²SCAN.", "The strongest bonds set the cubic forces' share, which says little of a loosely held atom.", "The carriers' medians are weighted by the heat that each mode carries, and that of the free path needn't be the product of the other two. These medians follow whichever modes still carry the heat, so more scattering can raise them.", "Branches are counted from the lowest at each wavevector.", "The phonons' mesh has 135 wavevectors, and a listed mode's share of the heat is that of all its equivalent wavevectors together. The modes nearest Γ also stand for the longer waves that the mesh misses, so their shares, and those of the lowest frequencies, depend on the mesh.", "Tunnelling between branches is in the conductivity, and is left out of the shares of the heat and of the medians.", "The grains' walls are taken to scatter every phonon. The values by axis within one grain have the bulk crystal's tunnelling.", "An element's sites are numbered in the order in which the structure lists them.", "Wavevectors q are in the reciprocal axes of the conventional cell.", "The remaining notes are on the crystal's structure and ground state.", "The gap in r²SCAN is typically 20 to 30% too narrow, by our tests."], "structure": {"cell": {"a": 12.189, "c": 9.134}, "sites": [["Sr", "18f", 0.0422, 0.4715, 0.305], ["Y", "3a", 0, 0, 0], ["Ga", "3b", 0, 0, 0.5], ["B", "18f", 0.057, 0.1919, 0.2419], ["O", "18f", 0.0071, 0.2629, 0.1913], ["O", "18f", 0.0323, 0.8714, 0.1511], ["O", "18f", 0.0433, 0.1563, 0.388]], "relaxed_in": "r²SCAN", "starting_structure": "a calculated one from the Materials Cloud three-dimensional crystals database, as copied in the data set Massive Atomic Diversity"}, "values": {"conductivity_W_per_m_K": 2.2, "conductivity_by_axis_W_per_m_K": {"a": 2.1, "b": 2.1, "c": 2.4}, "isotopically_pure_conductivity_W_per_m_K": 2.2, "conductivity_in_100_nm_grains_W_per_m_K": 1.8, "conductivity_by_axis_within_one_100_nm_grain_W_per_m_K": {"a": 1.7, "b": 1.7, "c": 1.9}, "frequency_below_which_heat_is_carried_in_100_nm_grains_cm-1": {"50%": 58, "90%": 159}, "percent_of_heat_by_the_lowest_three_branches_in_100_nm_grains": 78, "lattice_thermal_diffusivity_mm2_per_s": 0.95, "isochoric_heat_capacity_MJ_per_m3_K": 2.3, "heat_carriers": {"median_free_path_nm": 23, "median_speed_km_per_s": 3.0, "median_lifetime_ps": 6.1, "percent_of_heat_capacity_that_carries_half_the_heat": 0.54}, "frequency_below_which_heat_is_carried_cm-1": {"50%": 55, "90%": 136}, "percent_of_heat_by_frequency_cm-1": {"0 to 50": 46, "50 to 75": 35, "75 to 100": 4, "100 to 125": 3, "125 to 150": 4, "150 to 175": 2, "175 to 200": 1, "200 to 225": 1, "over 225": 5}, "percent_of_heat_by_branch": {"1": 32, "2": 31, "3": 20, "4": 1, "5": 1, "6": 0, "7 to 96": 16}, "modes_that_carry_the_most_heat": [{"branch": 3, "at": "q = (1/3, 0, 0)", "equivalent_wavevectors": 6, "frequency_cm-1": 58, "speed_km_per_s": 5.0, "lifetime_ps": 6.1, "percent_of_heat": 8.0}, {"branch": 1, "at": "q = (1/3, 0, 0)", "equivalent_wavevectors": 6, "frequency_cm-1": 31, "speed_km_per_s": 2.9, "lifetime_ps": 16, "percent_of_heat": 7.3}, {"branch": 2, "at": "q = (0, 1/3, 1/5)", "equivalent_wavevectors": 6, "frequency_cm-1": 43, "speed_km_per_s": 3.1, "lifetime_ps": 17, "percent_of_heat": 7.1}, {"branch": 1, "at": "q = (0, 1/3, 1/5)", "equivalent_wavevectors": 6, "frequency_cm-1": 40, "speed_km_per_s": 3.1, "lifetime_ps": 15, "percent_of_heat": 6.1}, {"branch": 2, "at": "q = (1/3, 0, 0)", "equivalent_wavevectors": 6, "frequency_cm-1": 36, "speed_km_per_s": 3.4, "lifetime_ps": 9.4, "percent_of_heat": 5.7}, {"branch": 2, "at": "q = (1/3, 0, 1/5)", "equivalent_wavevectors": 6, "frequency_cm-1": 43, "speed_km_per_s": 3.1, "lifetime_ps": 12, "percent_of_heat": 5.0}, {"branch": 3, "at": "q = (0, 0, 1/5)", "equivalent_wavevectors": 2, "frequency_cm-1": 49, "speed_km_per_s": 6.3, "lifetime_ps": 10, "percent_of_heat": 4.9}, {"branch": 1, "at": "q = (1/3, 0, 1/5)", "equivalent_wavevectors": 6, "frequency_cm-1": 42, "speed_km_per_s": 3.3, "lifetime_ps": 7.3, "percent_of_heat": 3.3}], "heat_capacity_weighted_anharmonic_linewidth_percent_of_frequency": 2.5, "cubic_forces_at_classical_thermal_displacements_percent_of_harmonic": 14, "four_phonon_percent_of_heat_carrying_phonons_scattering": 9, "tunnelling_percent_of_conductivity": 19}, "ground_state": {"method": "r²SCAN", "program": "dft", "energy_above_hull_meV_per_atom": 0, "magnetic_order": "none"}, "notes_on_the_results": {"notes": ["The conductivity would be 8% higher without four-phonon scattering, and unchanged in the relaxation-time approximation.", "Our own correction for the longest sound waves, which phono3py's mesh samples poorly, gives 18% of the conductivity.", "Tunnelling isn't calculated again for the mean values without four-phonon scattering, with one isotope of each element and in grains, but is held at 0.41 W/(m K).", "By the fitted force constants, the lowest optical mode at Γ is 96 cm⁻¹, moving the atoms mostly perpendicular to c, with 87% of its kinetic energy on Sr and 11% on O; and the lowest mode of the waves that double the cell, at q = (1/2, 0, 1/2), is 66 cm⁻¹, with 67% of its kinetic energy on Sr and 20% on O (11% on O3).", "A separate calculation of its harmonic spectrum, by frozen waves, found no imaginary mode at its own wavevectors."]}, "run_times": {"this_property": ["Drawing of randomly displaced supercells: 3 s on 4 vCPUs (Intel Xeon).", "r²SCAN single point, 50 runs: from 11 s (128 atoms, 2 k-points) to 58 s (160 atoms, 2×2×2 k-mesh) on 16 vCPUs (AMD EPYC), summing to 16 min.", "r²SCAN single point, 2 runs (96 atoms, 2 k-points): 21 to 24 s each on 4 vCPUs (AMD EPYC).", "r²SCAN DFPT permittivity and Born charges with their ground state (32 atoms, 3×3×3 k-mesh, further k-points of its own for the field's response): 17 s on 16 vCPUs (AMD EPYC).", "phono3py and FourPhonon, phonon Boltzmann transport with three-phonon scattering and randomly sampled four-phonon processes, after a fit of force constants to given forces (32 atoms, 135 three-phonon q-points): 5.0 min on 16 vCPUs (AMD EPYC).", "Together these used 5.7 vCPU-hours."]}}